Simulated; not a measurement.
{"formula": "Na2In2GeS6", "space_group": "Cc", "property": "relaxed structure and formation energy", "method": {"name": "r²SCAN+rVV10", "program": "dft", "known_error": "On compounds with a large volume per atom in our tests, it missed measured formation enthalpies by 0.06 eV per atom and volumes by 1.7% on average. Its competing phases and elements may have used any of our builds. Put on one zero, their energies agreed within 0.13 meV per atom in nine of ten, but about one magnetic run in fifty ended in another state."}, "notes": ["The hull is built from a list of measured and predicted phases of these elements, in the same method. Most of those were relaxed by a learned potential and then loosely by DFT, which in a few left the potential's cell as it was.", "A label such as Na1 counts that element's sites, in the structure's order.", "The formation energy is relative to bcc Na, fcc In, diamond Ge and orthorhombic S₈.", "Our list of phases has no other structure of this formula, so none was compared.", "The gap in r²SCAN+rVV10 is typically 20 to 30% too narrow, by our tests."], "values": {"formation_energy_eV_per_atom": -0.915, "energy_above_hull_meV_per_atom": 9, "cohesive_energy_eV_per_atom": 3.65, "band_gap_eV": 2.71, "gap_is_direct": true, "least_direct_gap_eV": 2.71, "density_g_per_cm3": 3.27, "volume_Å3_per_atom": 24.97, "magnetic_order": "none", "dimensions_of_bonding": 3, "is_polar": true, "nearest_neighbours_Å": {"Ge–S": 2.21, "In–S": 2.45, "Na–S": 2.74}, "neighbours": {"Na1": "5 S at 2.75 to 3.04 Å [distorted NaS₅ trigonal bipyramid]", "Na2": "4 S at 2.74 to 2.92 Å [NaS₄, with angles of 94 to 123°]", "In1 and In2": "4 S at 2.45 to 2.51 Å [InS₄ tetrahedron, angles 95 to 117°]", "Ge": "4 S (3 at 2.21 and 1 at 2.23 Å) [GeS₄ tetrahedron, angles 104 to 117°]", "S1 and S5": "2 In at 2.45 to 2.47 Å (101 to 103° apart) and 2 Na at 2.74 to 2.75 Å", "S2, S3 and S6": "1 Ge at 2.21 Å, 1 In at 2.49 to 2.51 Å (Ge–S–In 99 to 104°) and 1 Na at 2.82 to 2.92 Å", "S4": "1 Ge at 2.23 Å, 1 In at 2.50 Å and 2 Na at 2.76 and 3.04 Å"}, "shortest_distances_of_other_pairs_Å": {"In–Ge": 3.57, "Na–Ge": 3.6, "In–In": 3.78, "Na–In": 3.91}, "lowest_mixture_of_other_formulas": [{"formula": "NaInS2", "space_group": "R-3m", "share_of_atoms": 0.727, "formation_energy_eV_per_atom": -1.121, "structure_is_from": "the Materials Project"}, {"formula": "GeS2", "space_group": "I-42d", "share_of_atoms": 0.273, "formation_energy_eV_per_atom": -0.399, "structure_is_from": "the Materials Project"}], "energy_above_that_mixture_meV_per_atom": 9}, "measured": ["Measured at an unlisted temperature: a = 12.165 Å, b = 7.821 Å, c = 12.236 Å and β = 108.66° (Yohannan and Vidyasagar, Journal of Solid State Chemistry, 2016; COD 1561503). The relaxed volume is 0.4% smaller. In the measured cell, the relaxed fractional coordinates put every atom within 0.15 Å of its measured place.", "Measured: band gap 3.17 eV (powder, 298 K, UV-vis diffuse reflectance).", "Measured: density 3.256 g/cm³ (monoclinic, from X-ray cell).", "Measured: density 3.255 g/cm³ (monoclinic, from X-ray cell).", "Measured: volume 25.07 Å³/atom (293 K, diffraction)."], "structure": {"cell": {"a": 12.164, "b": 7.771, "c": 12.294, "beta": 109.05}, "sites": [["Na", "4a", 0, 0.0754, 0], ["Na", "4a", 0.2203, 0.3023, 0.6684], ["In", "4a", 0.0396, 0.4184, 0.3131], ["In", "4a", 0.3543, 0.0649, 0.0073], ["Ge", "4a", 0.2927, 0.2241, 0.2538], ["S", "4a", 0.02, 0.2758, 0.4832], ["S", "4a", 0.2156, 0.0022, 0.8099], ["S", "4a", 0.2173, 0.2526, 0.0655], ["S", "4a", 0.251, 0.4558, 0.3399], ["S", "4a", 0.4169, 0.1965, 0.626], ["S", "4a", 0.4843, 0.2294, 0.3021]], "relaxed_in": "r²SCAN+rVV10", "before_relaxation": {"source": "a measured one from the Crystallography Open Database", "space_group": "Cc", "cell": {"a": 12.165, "b": 7.821, "c": 12.236, "beta": 108.66}, "sites": [["Na", "4a", 0, 0.0716, 0], ["Na", "4a", 0.2191, 0.316, 0.6571], ["In", "4a", 0.0347, 0.4207, 0.3075], ["In", "4a", 0.3517, 0.0651, 0.0025], ["Ge", "4a", 0.2895, 0.2224, 0.2519], ["S", "4a", 0.0154, 0.2778, 0.4767], ["S", "4a", 0.2127, 0.0024, 0.807], ["S", "4a", 0.2176, 0.2513, 0.0634], ["S", "4a", 0.2451, 0.4546, 0.3344], ["S", "4a", 0.4148, 0.1922, 0.6213], ["S", "4a", 0.4804, 0.2276, 0.3013]]}}, "notes_on_the_results": {"notes": ["DFT reaches this structure both by itself and after a learned potential has taken the relaxation's first steps. No distortion of lower symmetry was looked for, except any that an order of spins or orbitals brings, so the crystal may be unstable against one.", "Through its 5 S, Na1 shares an edge with 1 Ge, and corners with 3 Na (Na–S–Na 95 to 115°), 7 In and 1 Ge. Through its 4 S, Na2 shares corners with 3 Na (Na–S–Na 95 to 115°), 6 In and 2 Ge. Through its 4 S, In1 shares corners with 7 Na, 2 In (In–S–In 101 to 103°) and 2 Ge. Through its 4 S, In2 shares corners with 6 Na, 2 In (In–S–In 101 to 103°) and 2 Ge. Through its 4 S, Ge shares an edge with 1 Na, and corners with 3 Na and 4 In.", "The relaxed crystal is itself among the listed phases, one from the Materials Project, and the Materials Project or the COD lists a sample in its space group.", "No moments survive from a start with parallel spins.", "The band gap is direct, at Γ."]}, "run_times": {"relaxation_and_ground_state": ["The learned potential PET-MAD, first guess at the structure, which DFT may not use (22 atoms): 15 s on 4 vCPUs (AMD EPYC).", "r²SCAN+rVV10 single point (22 atoms, 24 k-points, spin-polarised): 14 s on 16 vCPUs (Intel Xeon).", "r²SCAN+rVV10 single point, 2 runs (22 atoms): 50 s (24 k-points, spin-polarised) and 53 s (75 k-points) on 4 vCPUs.", "r²SCAN+rVV10 relaxation (22 atoms, 24 k-points, 7 steps): 5 s on one H100 GPU.", "r²SCAN+rVV10 relaxation (22 atoms, 15 k-points, 5 steps): 10 s on 16 vCPUs (AMD EPYC).", "r²SCAN+rVV10 single point with band energies (22 atoms, 24 k-points, bands at 54 k-points): 4 s on one H100 GPU.", "r²SCAN+rVV10 single point with band energies (22 atoms, 24 k-points, bands at 5 k-points): 15 s on 4 vCPUs (AMD EPYC 9R45).", "Together these used 15 vCPU-minutes and 8 s of an H100."]}}